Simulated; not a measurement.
{"series": "surface segregation, as the face changes (dopant: C; its sublattice: anion sites; crystal: GaAs; cover: none; strain: strained by +3.0% in its plane)", "what_changes": "the face", "about": "These values are gathered from the members' own records, and the series may have further members that aren't given here. A pair of members is compared in the methods that have both. The methods disagree on it if two put it in opposite orders, each by more than any stated margin, and it's otherwise too close to tell if one is within that margin. Signs are counted likewise. A percentage is null where the mean size is within the margin. Agreement between methods doesn't show that they're right.", "quantities": [{"quantity": "the segregation energy from a deep layer to the lowest site in the outermost layer of the atoms that it replaces, with any cover left in place, in eV", "methods_and_checks": ["Plane-wave PAW DFT on slabs in the DFT code, with no zero-point terms. The structures were relaxed with r²SCAN+rVV10, and any other method is a single point on those. This sort of step missed our check against measurements. Against 6 measured segregation enthalpies on Si(001) and Ge(001), r²SCAN+rVV10 was off by 0.29 eV on average (53% of their mean size), and too low in 4. On the same structures the error was 0.30 eV (53%) in HSE06-D3(BJ), 0.26 eV (47%) in rev-vdW-DF2, 0.28 eV (51%) in RPBE. Of 9 differences over 0.3 eV between those cases, r²SCAN+rVV10 had the right sign in 8, and was off by 0.39 eV (72%) on average. The references are all one laboratory's, from growth that may not have reached equilibrium, and no compound was checked. RPBE has no dispersion term, so can put a state that dispersion binds, as it does a large adsorbed molecule, far too high. The methods' agreement is therefore also counted without it. "], "members": [{"member": "(001)-c(4×4)β", "note": "Its own record lists a doubt.", "r²SCAN+rVV10": -0.01, "HSE06-D3(BJ)": -0.27, "rev-vdW-DF2": 0.16, "RPBE": 0.02}, {"member": "(110)", "note": "The program warned of one of its states in HSE06-D3(BJ).", "r²SCAN+rVV10": -0.13, "HSE06-D3(BJ)": -0.4, "rev-vdW-DF2": 0.22, "RPBE": 0.11}], "agreement": {"margin": 0.03, "all methods but RPBE": {"on_each_member's_sign": {"agree": 0, "disagree": 2}, "on_each_pair's_order": {"agree": 0, "disagree": 1}}, "all methods": {"on_each_member's_sign": {"agree": 0, "disagree": 2}, "on_each_pair's_order": {"agree": 0, "disagree": 1}}, "HSE06-D3(BJ) against r²SCAN+rVV10": {"on_each_member's_sign": {"agree": 1, "disagree": 0, "too_close_to_tell": 1}, "on_each_pair's_order": {"agree": 1, "disagree": 0}, "mean_difference": -0.265, "mean_absolute_difference_as_percent_of_the_mean_size": 378.6, "mean_absolute_difference_in_changes_between_members_as_percent_of_their_mean_size": 8.3}, "rev-vdW-DF2 against r²SCAN+rVV10": {"on_each_member's_sign": {"agree": 0, "disagree": 1, "too_close_to_tell": 1}, "on_each_pair's_order": {"agree": 0, "disagree": 1}, "mean_difference": 0.26, "mean_absolute_difference_as_percent_of_the_mean_size": 371.4, "mean_absolute_difference_in_changes_between_members_as_percent_of_their_mean_size": 150.0}, "RPBE against r²SCAN+rVV10": {"on_each_member's_sign": {"agree": 0, "disagree": 1, "too_close_to_tell": 1}, "on_each_pair's_order": {"agree": 0, "disagree": 1}, "mean_difference": 0.135, "mean_absolute_difference_as_percent_of_the_mean_size": 192.9, "mean_absolute_difference_in_changes_between_members_as_percent_of_their_mean_size": 175.0}}}, {"quantity": "the segregation energy from a deep layer to the lowest site in the second outermost layer of the atoms that it replaces, with any cover left in place, in eV", "methods_and_checks": ["Plane-wave PAW DFT on slabs in the DFT code, with no zero-point terms. The structures were relaxed with r²SCAN+rVV10, and any other method is a single point on those. This sort of step missed our check against measurements. Against 6 measured segregation enthalpies on Si(001) and Ge(001), r²SCAN+rVV10 was off by 0.29 eV on average (53% of their mean size), and too low in 4. On the same structures the error was 0.30 eV (53%) in HSE06-D3(BJ), 0.26 eV (47%) in rev-vdW-DF2, 0.28 eV (51%) in RPBE. Of 9 differences over 0.3 eV between those cases, r²SCAN+rVV10 had the right sign in 8, and was off by 0.39 eV (72%) on average. The references are all one laboratory's, from growth that may not have reached equilibrium, and no compound was checked. RPBE has no dispersion term, so can put a state that dispersion binds, as it does a large adsorbed molecule, far too high. The methods' agreement is therefore also counted without it. "], "members": [{"member": "(001)-c(4×4)β", "note": "Its own record lists a doubt.", "r²SCAN+rVV10": -0.22, "HSE06-D3(BJ)": -0.46, "rev-vdW-DF2": -0.04, "RPBE": -0.16}, {"member": "(110)", "note": "The program warned of one of its states in HSE06-D3(BJ).", "r²SCAN+rVV10": -0.22, "HSE06-D3(BJ)": -0.26, "rev-vdW-DF2": -0.15, "RPBE": -0.18}], "agreement": {"margin": 0.03, "all methods but RPBE": {"on_each_member's_sign": {"agree": 2, "disagree": 0}, "on_each_pair's_order": {"agree": 0, "disagree": 1}}, "all methods": {"on_each_member's_sign": {"agree": 2, "disagree": 0}, "on_each_pair's_order": {"agree": 0, "disagree": 1}}, "HSE06-D3(BJ) against r²SCAN+rVV10": {"on_each_member's_sign": {"agree": 2, "disagree": 0}, "on_each_pair's_order": {"agree": 0, "disagree": 0, "too_close_to_tell": 1}, "mean_difference": -0.14, "mean_absolute_difference_as_percent_of_the_mean_size": 63.6, "mean_absolute_difference_in_changes_between_members_as_percent_of_their_mean_size": null}, "rev-vdW-DF2 against r²SCAN+rVV10": {"on_each_member's_sign": {"agree": 2, "disagree": 0}, "on_each_pair's_order": {"agree": 0, "disagree": 0, "too_close_to_tell": 1}, "mean_difference": 0.125, "mean_absolute_difference_as_percent_of_the_mean_size": 56.8, "mean_absolute_difference_in_changes_between_members_as_percent_of_their_mean_size": null}, "RPBE against r²SCAN+rVV10": {"on_each_member's_sign": {"agree": 2, "disagree": 0}, "on_each_pair's_order": {"agree": 0, "disagree": 0, "too_close_to_tell": 1}, "mean_difference": 0.05, "mean_absolute_difference_as_percent_of_the_mean_size": 22.7, "mean_absolute_difference_in_changes_between_members_as_percent_of_their_mean_size": null}}}]}